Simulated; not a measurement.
{"formula": "CaRhIrP2", "space_group": "C2/m", "property": "optical response and colour of a metal", "method": {"name": "r²SCAN", "program": "dft", "known_error": "In our tests on 21 metals, its reflectance near 633 nm missed the measured one by 4 percentage points in the median, but by 19 to 28 in copper, TiN and AuAl₂, and in an earlier test by 38 in VN."}, "notes": ["The spectrum is that of independent particles, without local fields or spin–orbit coupling. The free electrons' damping isn't calculated, but taken as 0.1 eV. The transitions between bands are smeared by 0.1 eV, and their lifetimes, which would smooth peaks and dips, are left out.", "A reflectance is a flat surface's at normal incidence, and the colour is that of its mirror reflection in daylight. They and ε are means over polarisations. The film is free-standing and has that mean ε, and the sunlight is AM1.5G. The sphere is far smaller than the wavelength, and a value for a range is a mean over photon energy. The dip is the lowest clear local minimum from 390 to 750 nm, and its place is only rough.", "The lowest plasmon is taken as the first energy at which ε₁ rises through zero with an ε₂ under 2, or under 5 if that zero is sharp. The strongest peak of energy loss can lie far higher. Over 8 eV ε₁ often grazes zero, so the plasmon can be many eV wide, and another zero could have counted. Its energy hasn't been tested against measurement."], "structure": {"cell": {"a": 11.622, "b": 3.97, "c": 8.927, "beta": 120.74}, "sites": [["Ca", "4i", 0.1921, 0, 0.1519], ["Rh", "4i", 0.0448, 0, 0.7274], ["Ir", "4i", 0.3487, 0, 0.5822], ["P", "4i", 0.1409, 0, 0.5557], ["P", "4i", 0.4506, 0, 0.143]], "relaxed_in": "r²SCAN", "starting_structure": "a calculated one from the Alexandria database"}, "values": {"unscreened_plasma_energy_of_free_electrons_eV": 3.53, "least_unscreened_plasma_energy_over_polarisations_eV": 2.17, "polarisation_of_plasmon_and_onset": "in the direction in which the crystal conducts best", "lowest_plasmon_eV": 19.39, "interband_onset_eV": null, "reflectance_percent": {"450 nm": 43, "550 nm": 40, "633 nm": 41, "650 nm": 41}, "permittivity_at_633_nm": {"ε1": 3.1, "ε2": 11}, "dip_in_reflectance": {"wavelength_nm": 600, "reflectance_percent": 39}, "interband_ε2": {"0.5 eV": 29, "0.75 eV": 27, "1 eV": 19, "1.25 eV": 17, "1.5 eV": 16, "2 eV": 11, "3 eV": 10, "5 eV": 7.4}, "colour_CIELAB": {"L*": 70, "a*": 0, "b*": -3, "C*": 3}, "sunlight_absorbed_by_an_opaque_piece_percent": 52, "daylight_through_a_10_nm_film_percent": 36, "width_of_hyperbolic_range_eV": 0.0, "absorption_of_a_small_sphere_in_water_um2_per_um3": {"400 to 700 nm": 17, "700 to 1350 nm": 7.6}, "mean_interband_ε2_from_800_to_2500_nm": 21}, "ground_state": {"method": "r²SCAN", "program": "dft", "energy_above_hull_meV_per_atom": 87, "magnetic_order": "none"}, "notes_on_the_results": {"notes": ["The free electrons' plasma energy is 3.53 eV (4.2 along b, 3.8 at 27° from a and 2.2 at 57° from c). The plasmon is given for light polarised in the direction in which the crystal conducts best. That polarisation's ε₁ first rises through zero at 0.88 eV, but with an ε₂ of 19 that is too damped to count as a plasmon. The lowest zero that is sharp, or has little loss, is the plasmon at 19.39 eV.", "For light polarised in the direction in which the crystal conducts best, the ε₂ of the transitions between bands is already over 1 at 0.3 eV, the lowest energy that is looked at, so no onset is given. A clear window, in which it stays under 1 just above the plasmon, is looked for only where the plasmon lies under 5 eV.", "At 633 nm, by axis, ε is −0.59 + 15i along b, 2.5 + 10i at 23° from c and 7.4 + 9.2i at 54° from a. Depending on the polarisation, the reflectance runs from 34 to 49%, a contrast of 15 points.", "The absorption of a small sphere of it in water has no strong, clear peak between 0.5 and 5 eV, but rises to 47 μm² per μm³ by 5 eV. The sphere's plasmon needs ε₁ near −3.5 and a small ε₂.", "From 0.37 eV to 2.00 eV, ε₁ is negative for one polarisation and positive for another, and that is the widest of several such stretches. But to count as hyperbolic it has to be larger in size than ε₂ in both, and no such range is 0.05 eV wide. Within that stretch it comes nearest at 1.28 eV, where ε is −8.8 + 15i at 16° from c and 6.7 + 14i at 47° from a."]}, "run_times": {"this_property": ["r²SCAN single point with independent-particle optics (10 atoms, 384 k-points, 96-point k-mesh for the optics, 139 bands, k·p interpolation between the k-points): 36 s on 16 vCPUs (Intel Xeon)."]}}